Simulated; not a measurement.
{"formula": "La4AsS3", "space_group": "Pm-3m", "property": "plasma frequency and Fermi velocity", "method": {"name": "r²SCAN+rVV10", "program": "The DFT code and BoltzTraP2 26.3.1", "known_error": "In our tests on 28 metals, its plasma frequencies missed the measured ones by 13% in the median and were mostly too high, most of all in the magnets Fe and FeSn, at 1.7 and 2.6 times the measured."}, "notes": ["BoltzTraP2 interpolated the bands from 110 irreducible k-points. The sums over the Fermi surface are at 300 K, without spin–orbit coupling. The plasma frequency is Drude's, unscreened. All electrons are taken to have one mean free path λ, which isn't calculated. Correlations that make electrons heavier are left out."], "values": {"plasma_frequency_eV": 4.74, "rms_fermi_velocity_1e5_m_per_s": 7.12, "resistivity_times_mean_free_path_1e-16_ohm_m2": 15.8}, "structure": {"cell": {"a": 5.95}, "sites": [["La", "1a", 0, 0, 0], ["La", "3c", 0, 0.5, 0.5], ["As", "1b", 0.5, 0.5, 0.5], ["S", "3d", 0.5, 0, 0]], "relaxed_in": "r²SCAN+rVV10", "starting_structure": "a calculated one from the Alexandria database"}, "ground_state": {"method": "r²SCAN+rVV10", "program": "dft", "energy_above_hull_meV_per_atom": 2, "magnetic_order": "none"}, "notes_on_the_results": {"notes": ["On their own k-mesh, these sums have 0.45 states per eV and atom at the Fermi level."]}, "run_times": {"this_property": ["r²SCAN+rVV10 single point with band energies, 2 runs (8 atoms, 256 k-points): 13 s (bands at 28 k-points) and 18 s (bands at 56 k-points) on 4 vCPUs (AMD EPYC).", "r²SCAN+rVV10 single point with band energies, 3 runs (8 atoms, 256 k-points): from 7 s (bands at 110 k-points) to 14 s (bands at 320 k-points) on 16 vCPUs (AMD EPYC), summing to 31 s.", "BoltzTraP2, band interpolation and Boltzmann transport, 3 runs (8 atoms, 6 bands): from 5 s (28 irreducible k-points) to 6 s (110 irreducible k-points) on 4 vCPUs (AMD EPYC), summing to 17 s.", "Together these used 11 vCPU-minutes."]}}